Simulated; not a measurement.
{"formula": "Sr2Bi2O2Se3", "space_group": "C2/m", "property": "point defect", "of": {"defect": "O vacancy"}, "method": {"name": "DD-RSH-CAM supercell at one k-point, with the atoms held where r²SCAN left them after a search in PBEsol, and corrected for its size", "program": "VASP 6.6.1, with our DFT code for the band gap and the permittivities, our DFT code for the step to the valence-band top, and pydefect 0.10.1 for the correction", "known_error": "Seven anion vacancies' levels were 0.2 eV from measured ones on average. Any check of this hybrid's levels against measurement, here or in the notes, used r²SCAN's step from the supercell's highest filled level to the valence-band top. None was repeated with the hybrid's own step, which is used here. That step is calculated in our DFT code, and is taken to be the same in VASP."}, "notes": ["Charges from +2 to 0 were calculated, in a supercell of 54 atoms whose images lie 10.2 Å apart. There, at one mean-value k-point, away from Γ, VASP relaxed six defect structures with PBEsol, and then, with r²SCAN, the best at each charge that the defect held. A relaxation stops, often at its first step in the second functional, once it is predicted to gain under 4 meV more in the first or 8 meV in the second, and that gain is counted. One that runs out of steps may have up to 50 meV left. The size correction (after Kumagai and Oba) uses a static permittivity of 12 to 83 by axis.", "In our tests on nine oxides of Zn, Cd or main-group metals, DD-RSH-CAM's gap was always wider than the measured one, by 0.7 eV on average. So this gap may be too wide, and levels may lie nearer one edge or both than is given.", "The remaining notes are on the crystal's structure and ground state.", "Without spin–orbit coupling, the gap in r²SCAN of a compound of Pb, Bi or Po can be far wider than the real one, as it is in PbTe and Bi₂Te₃.", "With spin–orbit coupling a gap in r²SCAN is usually too narrow, so it needn't be nearer the real one than the gap without."], "caution": "Some of these results are doubtful; see the notes after them.", "structure": {"cell": {"a": 13.566, "b": 4.101, "c": 9.581, "beta": 123.17}, "sites": [["Sr", "4i", 0.1069, 0, 0.3977], ["Bi", "4i", 0.3086, 0, 0.8624], ["O", "4i", 0.3126, 0, 0.6479], ["Se", "2a", 0, 0, 0], ["Se", "4i", 0.3714, 0, 0.2858]], "relaxed_in": "r²SCAN", "starting_structure": "a measured one from the Crystallography Open Database"}, "values": {"host_band_gap_eV": 1.8, "stable_charges": [2, 0], "further_charges_may_be_stable": true, "transition_levels": [{"charges": "+2/0", "above_valence_band_eV": 0.83, "below_conduction_band_eV": 0.97}]}, "ground_state": {"method": "r²SCAN", "program": "our DFT code", "energy_above_hull_meV_per_atom": 0, "magnetic_order": "none"}, "notes_on_the_results": {"notes": ["VASP then ran DD-RSH-CAM on three of the defect's structures and on the perfect cell, with the atoms held. Those are the states that were stable in r²SCAN or might become so, and the hybrid hasn't tested any other charge. The valence-band top is the perfect cell's highest level, moved by DD-RSH-CAM's own step from its k-point to the true top, and the gap of 1.8 eV is DD-RSH-CAM's by our DFT code. These values leave out spin–orbit coupling, which narrows the ground state's gap by 0.45 eV. The step from the perfect cell's highest filled level to the valence-band top is 0.49 eV, by two DD-RSH-CAM runs in our DFT code on r²SCAN's structures: the perfect supercell at its one k-point, and the crystal's own cell on a k-mesh. Having only one k-point shifts that level, usually downwards through the exact exchange, and counting the step from it cancels that error. DD-RSH-CAM's share of exact exchange falls from 100% at short range to 12% at long range, which is the inverse of the crystal's electronic permittivity, and is half way between at 0.4 Å.", "As the Fermi level rises through the gap, the defect's charge goes from +2 to 0. (+2/0) lies 0.83 eV above the valence-band top and 0.97 eV below the conduction-band bottom. It takes more than one electron at once (negative U), and there the charge +1 lies 0.11 eV higher. No negative state was found to be stable in the gap.", "Counting from the valence-band top, the study from r²SCAN's energies, in HSE06's gap of 1.7 eV, has (+2/0) at 0.74 eV. That puts (+2/0) 0.95 eV below HSE06's conduction-band bottom.", "At a charge of +2, its nearest Bi (at first 2.08 Å away) moves about 0.5 Å outwards, and its 3 nearest Sr (at first 2.48 Å away) move about 0.25 Å outwards. At a charge of 0, its nearest Bi (at first 2.08 Å away) moves about 0.2 Å inwards, and its 3 nearest Sr (at first 2.48 Å away) move about 0.15 Å outwards.", "No run was made at a negative charge, since the search stops where PBEsol shows no level of the defect's own for more electrons, so such a state isn't ruled out.", "The remaining notes are on the crystal's structure and ground state.", "The crystal's relaxation began in space group P2_1/c with 18 atoms in the primitive cell, and ended within 0.03 Å of the higher symmetry of space group C2/m."]}, "run_times": {"this_property": ["Our DFT code, r²SCAN DFPT permittivity and Born charges with their ground state (9 atoms, 81 k-points, 375-point k-mesh for the density and further k-points of its own for the field's response): 2.3 min on 16 vCPUs (AMD EPYC).", "Our DFT code, RPA@r²SCAN dielectric matrix at one q-point with its ground state (9 atoms, 3 k-points, 931 empty bands, 150 eV screening cutoff): 18 s on 16 vCPUs (AMD EPYC).", "Our DFT code, DD-RSH-CAM single point (9 atoms, 81 k-points): 2.2 min on 16 vCPUs (AMD EPYC).", "Our DFT code, DD-RSH-CAM's screened stand-in single point with band energies (9 atoms, 81 k-points, bands at 5 k-points): 2.6 min on 16 vCPUs (AMD EPYC).", "Our DFT code, r²SCAN single point (9 atoms, 48 k-points): 8 s on 4 vCPUs (AMD EPYC).", "Our DFT code, HSE06 single point with band energies (9 atoms, 81 k-points, bands at 5 k-points): 2.6 min on 16 vCPUs (AMD EPYC).", "Our DFT code, r²SCAN single point with band energies (9 atoms, 108 k-points, bands at 4 k-points): 24 s on 4 vCPUs (AMD EPYC).", "Our DFT code, r²SCAN DFPT Γ-point phonons, permittivity and Born charges with their ground state (9 atoms, 81 k-points, 375-point k-mesh for the density and further k-points of its own for the field's response): 1.9 min on 16 vCPUs (AMD EPYC).", "pydefect, finite-size charge corrections, 8 runs: 2 to 4 s each on 4 vCPUs (AMD EPYC), summing to 23 s.", "Our DFT code, DD-RSH-CAM single point of the perfect supercell for the step to the valence-band top (54 atoms, 1 k-point): 35 s on 16 vCPUs (Intel Xeon).", "Our DFT code, DD-RSH-CAM single point with band edges for the step to the valence-band top (9 atoms, 84 k-points): 27 s on 16 vCPUs (Intel Xeon).", "Its runs, timed or not, include those on the perfect crystal, and the semilocal search for the defect's structures."]}}